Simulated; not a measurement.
{"formula": "FeTiO3", "space_group": "P1", "property": "surface energy and band edges", "of": {"face": "(1 0 1)", "terminations": ["O, with O at 0.66 Å and O at 0.75 Å beneath it as cut", "O, with 2 O at 0.76 Å beneath it as cut"]}, "method": {"name": "r²SCAN+U (U = 2.5 eV on Fe and 1.4 eV on Ti) on a slab", "program": "dft"}, "notes": ["The cut breaks 15.7 Fe–O (2.13 to 2.26 Å) and 5.2 Ti–O (2.07 to 2.13 Å) bonds per nm², for the two new faces together.", "The slab's two sides differ, so its energy and stress are their means, and any pair of numbers is in the order of the terminations.", "With a U, the d or f electrons at a face may have several states, and no other was sought.", "The slab is bare and stoichiometric. A learned potential (PET-OMat) chose its cut.", "The remaining notes are on the crystal's structure and ground state.", "The crystal's structure is within 0.1 Å of space group P-1.", "In our tests on oxides, the gap in r²SCAN with a U missed measured ones by 0.5 eV on average, and was about as often too wide as too narrow.", "r²SCAN+U can choose the wrong magnetic order, or give one to a crystal that really has none.", "With a U, an order of the d orbitals can distort a crystal far more than it really does."], "caution": "Some of these results are doubtful; see the notes after them.", "values": {"mean_surface_energy_J_per_m2": null, "ionisation_energy_eV": null, "electron_affinity_eV": null}, "structure": {"cell": {"a": 5.078, "b": 5.108, "c": 5.515, "alpha": 63.23, "beta": 89.99, "gamma": 60.24}, "sites": [["Fe", "1a", 0, 0, 0], ["Fe", "1a", 0.2948, 0.4211, 0.8707], ["Ti", "1a", 0.5012, 0.002, 0.497], ["Ti", "1a", 0.791, 0.4189, 0.3739], ["O", "1a", 0.0817, 0.2237, 0.1917], ["O", "1a", 0.2027, 0.1983, 0.6662], ["O", "1a", 0.426, 0.4856, 0.2057], ["O", "1a", 0.585, 0.5438, 0.6675], ["O", "1a", 0.6947, 0.8758, 0.2057], ["O", "1a", 0.8633, 0.9314, 0.6752]], "relaxed_in": "r²SCAN+U (U = 2.5 eV on Fe and 1.4 eV on Ti)", "starting_structure": "a measured one from the Crystallography Open Database", "slab": {"atoms": 120, "thickness_A": 16.6, "surface_cell": {"a": 9.05, "b": 9.09, "gamma": 68.5}}}, "ground_state": {"method": "r²SCAN+U", "program": "dft", "energy_above_hull_meV_per_atom": 0, "magnetic_order": "antiferromagnetic"}, "notes_on_the_results": {"notes": ["Those differ slightly, which adds to the error of any difference between the runs, and can by itself fail a check.", "As cut, the slab has an electric field inside, from a polar cut or from charge that passes between its sides, and it wasn't relaxed. Another termination of this face needn't have one. Such a field tilts a slab's levels, and makes its energy depend on its thickness. So its figures are unreliable, and none is given as a value.", "The remaining notes are on the crystal's structure and ground state.", "The crystal's relaxation began in space group R-3 with 10 atoms in the primitive cell, and didn't keep that symmetry."], "on_the_method": {"known_error": "None applies, since it gives no value."}}, "run_times": {"this_property": ["The learned potential PET-OMat, first guess at the structure, which DFT may not use (20 atoms): 10 s on 4 vCPUs (Intel Xeon).", "The learned potential PET-OMat, screening and relaxations of candidate slabs, 6 runs: from 68 s (at most 96 atoms, 1 face) to 7.4 min (at most 200 atoms, 8 faces) on 16 vCPUs, summing to 16 min.", "r²SCAN+U single point, 9 runs (spin-polarised): from 12 s (20 atoms, 48 k-points) to 5.4 min (100 atoms, 12 k-points, cell with vacuum) on 16 vCPUs (AMD EPYC), summing to 12 min.", "r²SCAN+U relaxation in a fixed cell, 3 runs (spin-polarised, 6 steps): from 64 s (20 atoms, 72 k-points) to 7.3 min (100 atoms, 8 k-points, cell with vacuum) on 16 vCPUs (AMD EPYC), summing to 11 min.", "r²SCAN+U single point with band energies (100 atoms, 12 k-points, bands at 29 k-points, spin-polarised, cell with vacuum): 6.2 min on 16 vCPUs (AMD EPYC).", "r²SCAN+U single point with band energies (20 atoms, 32 k-points, bands at 1 k-point, spin-polarised): 26 s on 4 vCPUs (AMD EPYC).", "HSE06 single point with band energies (20 atoms, 32 k-points, bands at 1 k-point, spin-polarised): 55 s on 16 vCPUs (AMD EPYC).", "HSE06 single point, unfinished (60 atoms, 6 k-points, spin-polarised, cell with vacuum): 20 h on 16 vCPUs (AMD EPYC).", "r²SCAN+U single point, with its SCF unconverged, 2 runs (spin-polarised, cell with vacuum): 14 min (60 atoms, 16 k-points) and 67 min (100 atoms, 12 k-points) on 16 vCPUs (AMD EPYC).", "r²SCAN+U single point, with its SCF unconverged, 2 runs (120 atoms, spin-polarised, cell with vacuum): 33 min (8 k-points) and 44 min (9 k-points) on 32 vCPUs (AMD EPYC).", "r²SCAN+U single point, 4 runs (spin-polarised, cell with vacuum): from 38 min (100 atoms, 12 k-points) to 3.9 h (60 atoms, 16 k-points) on 32 vCPUs, summing to 6.3 h.", "Together these used 597 vCPU-hours.", "These runs were for 5 cuts of its faces together."]}}